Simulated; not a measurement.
{"formula": "BaMg3Ir", "space_group": "Pm-3m", "property": "orbital make-up of the electronic states", "method": {"name": "r²SCAN, with Löwdin's projections of the states", "program": "our DFT code", "known_error": "In our tests on 61 crystals, our DFT code and VASP agreed within 0.05 eV on a centre and 1 point on a share nine times in ten, but another choice of orbitals often changes a share by 10 to 60% of itself, and typically moves a centre by 0.1 eV, or by 0.3 for an early metal's d and 0.7 for a metal's p."}, "notes": ["Our DFT code projects the states on free atoms' orbitals, made orthogonal by Löwdin's method, and our own script averages over energy, so counts and shares are approximate.", "A shell's centre is the mean energy of the middle 80% of its filled states, over all its element's atoms, and its marks are the means around their 10% and 90% points. Its count includes its share of the bonds, so a formally empty shell has one too.", "Energies are from the Fermi level, and states are counted down to −12 eV, or −17 for Ba 5p. A shell may have gaps between its marks, so its centre is a mean and needn't be a level. Weight in a distant band can pull a mark far out, and the centre too.", "Densities of states are of both spins, and are converged to about 5%, except beside narrow peaks and in dips. Those at the Fermi level are averaged over about 0.1 eV, so beside a steep edge they take in its tail.", "The empty d shell of Ba is projected on for the shares, and not for the counts.", "The d shell of Ba is wide enough to take in part of the neighbours' states, so its weight at the Fermi level can be too high.", "These states are calculated without spin–orbit coupling, which would split Ba 5p and Ir 5d."], "caution": "Some of these results are doubtful; see the notes after them.", "values": {"filled_shells": {"Ba 5p": {"electrons_per_atom": 6.0, "centre_eV": -14.38, "lower_mark_eV": -14.4, "upper_mark_eV": -14.3}, "Ir 5d": {"electrons_per_atom": 8.9, "centre_eV": -2.15, "lower_mark_eV": -2.8, "upper_mark_eV": -1.6}}, "states_at_the_fermi_level_per_eV_per_atom": 0.55, "mean_states_per_eV_per_atom_in_ranges_from_the_fermi_level": {"−1.5 to 0 eV": 0.4, "−0.3 to 0 eV": 0.49, "0 to 0.3 eV": 0.46, "0 to 1.5 eV": 0.42}, "shares_at_the_fermi_level_percent": {"Ba 5d": 41, "Ir 5d": 7, "the rest": 52}, "states_at_the_fermi_level_per_eV_per_atom_of_its_element": {"Ba 5d": 1.12, "Ir 5d": 0.19}}, "structure": {"cell": {"a": 5.131}, "sites": [["Ba", "1a", 0, 0, 0], ["Mg", "3c", 0, 0.5, 0.5], ["Ir", "1b", 0.5, 0.5, 0.5]], "relaxed_in": "r²SCAN", "starting_structure": "a calculated one from the Alexandria database"}, "ground_state": {"method": "r²SCAN", "program": "our DFT code", "energy_above_hull_meV_per_atom": 20, "magnetic_order": "none"}, "notes_on_the_results": {"notes": ["Within 1.5 eV of the Fermi level the density of states, per eV and atom and averaged over about 0.1 eV, is highest (0.73) at +0.65 eV. It stays above half of that from −0.33 to +0.97 eV. Within 1.5 eV of the Fermi level it is lowest (0.19) at +1.35 eV.", "The rest of the states lies in shells that aren't named, such as most elements' outer s, or in no orbital, as between the atoms. At the Fermi level it is so large that the named shells are a poor description. Most metals' empty p shells aren't projected on, so their neighbours' counts and shares take in part of that weight."]}, "run_times": {"this_property": ["Our DFT code, r²SCAN single point with density of states, 2 runs (5 atoms, 7×7×7 k-mesh, 13×13×13 k-mesh for the density of states): 12 to 14 s each on 4 vCPUs (AMD EPYC).", "Of these, the runs added for the analysis of the shells (methods run: r²SCAN) used 48 vCPU-seconds.", "Of these, the runs added for the analysis of the Fermi level (methods run: r²SCAN) used 56 vCPU-seconds.", "A calculation may also rest on runs that weren't added for it."]}}